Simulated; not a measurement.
{"formula": "LaRhTeO6", "space_group": "P-31c", "property": "spin–orbit splittings at the band edges", "method": {"name": "r²SCAN with spin–orbit coupling", "program": "dft", "known_error": "In our tests on 11 semiconductors with no atom heavier than tellurium, r²SCAN's split-off energies were typically 5% under the measured ones (in Carrier and Wei, arXiv:cond-mat/0403409), while its gaps are usually too narrow, and its spin splittings have had only one test against measurement (Sakano et al., arXiv:1205.3005)."}, "notes": ["The bands, and so the gap, were made self-consistent with spin–orbit coupling, with no atom moved.", "The crystal has an inversion, which with time reversal keeps every level twofold, so no band's spins are split.", "Coordinates of k are in the reciprocal axes of the conventional cell.", "The remaining notes are on the crystal's structure and ground state.", "In our tests on compounds of Rh, Ir, Pd, Pt or Au with oxygen or a halogen, the gap in r²SCAN was typically 30 to 50% narrower than HSE06's, which may itself be too wide."], "structure": {"cell": {"a": 5.238, "c": 10.396}, "sites": [["La", "2b", 0, 0, 0], ["Rh", "2c", "1/3", "2/3", 0.25], ["Te", "2d", "2/3", "1/3", 0.25], ["O", "12i", 0.0135, 0.3723, 0.6457]], "relaxed_in": "r²SCAN", "starting_structure": "a calculated one from the Alexandria database"}, "values": {"r²SCAN_gap_without_the_coupling_eV": 2.55, "r²SCAN_gap_with_the_coupling_eV": 2.51, "valence_top_at": "M", "conduction_bottom_at": "near k = (0.39, 0.21, 0.49)", "valence_spin_splitting_meV": 0, "valence_spin_splitting_coefficient_α_eV_Å": 0, "conduction_spin_splitting_meV": 0, "conduction_spin_splitting_coefficient_α_eV_Å": 0}, "ground_state": {"method": "r²SCAN", "program": "dft", "energy_above_hull_meV_per_atom": 0, "magnetic_order": "none"}, "notes_on_the_results": {"notes": ["Without the coupling, neither edge is a threefold level that lies clear of the other bands, so no split-off energy is given."]}, "run_times": {"this_property": ["r²SCAN+SOC single point with band energies (18 atoms, 48 k-points, with a search for the band edges over many further k-points): 11 s on 16 vCPUs (AMD EPYC)."]}}